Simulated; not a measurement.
{"step": "TiCpCl3* → TiCpCl2* + Cl*", "covered_by": "H*, 9 in the cell, or 6.6 a nm²", "abbreviations": {"Cp": "cyclopentadienyl, C5H5"}, "face": "γ-TiAl(110)", "about": "Part of a network of reactions for the thermal atomic layer deposition of TiAl on itself. The slab was cut from the crystal at rev-vdW-DF2's lattice (a = 2.808, c = 4.064 Å), and is 8.4 Å thick, with its lowest 57% of atoms held and Al outermost. Its indices are those of the usual four-atom cell, whose a is √2 times that one. In rev-vdW-DF2 it had the lowest surface energy, by only 1 to 3%, of 8 endings of 5 low-index faces that aren't polar, each in its smallest cell, at chemical potentials midway between those of the film's equilibria with its two neighbouring solids. In rev-vdW-DF2's tests of this slab with Cl, CO and an adatom, a finer k-mesh than the energies' moved an energy of adsorption by up to 0.02 eV (1.3%), a wider cell (where the site was the same) by 0.02 eV (1.4%), and more held layers by 0.09 eV (6.0%), where the percentages are of those energies' mean size. The film is taken to be this form of the crystal, though it may grow in another, or be amorphous. The clean slab has no moment in rev-vdW-DF2, but r²SCAN+rVV10 has a magnetic state that is 5 meV an atom lower, which isn't used.", "method": "Plane-wave PAW DFT in our DFT code. rev-vdW-DF2 made the structures and vibrations, from starts that learned potentials proposed, and r²SCAN+rVV10, optB88-vdW and RPBE are single points on those structures. optB88-vdW is close kin to rev-vdW-DF2, so their agreement shows little. RPBE has no dispersion, so it binds large fragments too weakly, to the slab and to each other. A star marks what is adsorbed. Energies are electronic, with no zero-point energy unless they say so. PET-MAD ran with D3 dispersion. The slab is Al48Ti36, with its lowest 48 atoms held, in a cell of 1.37 nm² by 27.5 Å, with a dipole correction. Its k-mesh is 2×2 shifted for structures and 3×3 for energies, which are extrapolated from a Gaussian smearing of 0.2 eV. Each energy had a search for lower electronic states. rev-vdW-DF2's also tested for a magnet, and the other methods have spin only where it found one. In a bond or a structure the slab's atoms are marked (s) and the layer's (l), and z is from the slab's highest atom under the layer alone. Atoms count as bonded within 1.22 times the sum of their covalent radii plus 0.1 Å, and hollows of different stacking aren't told apart. Wavenumbers are with the slab held still, so by the reduced mass the stretch of a bond to one of its atoms is too low, by up to about half where that atom is much the lighter. The layer is held still too, so the stretch of a heavy atom's bond to one of its light atoms can be several times too low. The layer's copies are spectators, and whatever the equation names is added to them. Every structure has that same count, which stay whole on the slab but are arranged anew, and its energy is taken against the layer alone, as its own search arranged it, which needn't be the lowest way. What is added can squeeze the spectators into the rest of a small cell, which can cost more than on a wide face at this coverage. Only a metal atom that is added, bare or in a complex, may bond to spectators, and not if one of its ligands is their like. Any other bond to one counts as another species, and so as another step. Whether such a layer would form, or last at a process's temperature, isn't tested here. Each reactant and product is at its lowest found, in a cell of its own with the whole layer. But TiCpCl3* was sought by landing the free molecule, so a lower form may lie behind a barrier. A path may pass through such a form, and the values still count from the given one.", "the_layer_alone_in_rev-vdW-DF2": {"copies_by_their_bonds": {"H to 1 Al and 2 Ti": 8, "H to 2 Al and 2 Ti": 1}}, "search": "The learned potential PET-MAD began 18 scans and 40 guesses with the bonds half made, tried tops in 64 further arrangements of the spectators, and refined the lowest. DFT tried 3 of its lowest paths, and a lower one may exist. Moves between sites, of the spectators too, are taken to be faster than the step.", "known_errors": ["Against 15 barriers of small molecules on Ru, Rh, Ir and NiAl, derived from measurements (three are those of functionals that match molecular beams, one of them RPBE), the mean absolute error was 0.41 eV (46% of the mean size) in rev-vdW-DF2, 0.50 (55%) in r²SCAN+rVV10, 0.35 (39%) in optB88-vdW and 0.16 (18%) in RPBE. On average rev-vdW-DF2 put the 7 from the gas 0.56 eV (77%) too low, the 5 splittings on the surface 0.29 eV (31%) too low and the 3 recombinations 0.28 eV (22%) too high. In rev-vdW-DF2, 29 differences between them of over 0.2 eV (0.87 on average) were 58% off, and 86% had the right sign. So rev-vdW-DF2 missed our pass mark (0.2 eV and 25%, with differences under 50% off and 85% right in sign). RPBE met it. Trends between faces are barely tested. No measured case had a halogen, a precursor or a large ligand, or was on Mo or a silicide.", "In all 26 whole reactions that were checked against tabulated enthalpies (of metal halides, carbonyls and RuO₄), all four methods put the way from the gaseous precursor to the film too far uphill, by a mean 1.6 to 1.9 eV a molecule (47% to 57% of the mean size). Their spread doesn't show this error, and how it's shared among the steps is unknown.", "That check is of clean faces. Among spectators only two values were checked, water's binding among O on Ru and CO's barrier to burning among O on Rh (with 0.44 of a layer, against the measured 0.5), and the mean absolute error was 0.18 eV (20% of the mean size) in rev-vdW-DF2, 0.33 (37%) in r²SCAN+rVV10, 0.18 (21%) in optB88-vdW and 0.27 (30%) in RPBE. These are too few for a pass.", "A lower arrangement may exist. A fragment that is no step's reactant has seldom had such a start.", "Of 161 random states and tops on covered faces, a search twice as long from another seed found one lower by over 0.1 eV for 29 (18%), by 1.12 eV at most, and only a higher one for 25. It found one for 1 of the 2 that had none.", "In 14 random cases with no spin in the narrower cells, VASP's r²SCAN+rVV10 gave the saddles' heights over their two ends within 0.008 eV of this program's on average (1.0% of their mean size), and 0.04 eV at worst."], "outcome": "The top is a saddle that was converged on DFT's forces, with a negative curvature along its mode. DFT relaxations from its two sides gave the structures before and after it. Those could stop at 0.05 eV/Å, so either may be a shelf and no true minimum.", "top_above_the_reactants_eV": {"covered": {"rev-vdW-DF2": 0.11, "optB88-vdW": 0.12, "RPBE": 0.15}}, "top_above_the_free_molecule_eV": {"covered": {"rev-vdW-DF2": -1.65, "r²SCAN+rVV10": -1.78, "optB88-vdW": -1.81, "RPBE": -0.52, "range": "1.29 eV, 90% of their mean size (0.16 eV without RPBE)", "signs": "agree"}}, "entrance": "PET-MAD pressed the molecule through the layer onto the slab and lifted it off in several ways, and DFT relaxed only the highest point of the lowest one or two, with the height of its centre held and springs that keep its bonds from stretching far, which can raise it. A point whose layer then moved by over 0.8 Å is passed over, so the easiest way in may be lower. It lay 2.4 Å from the slab, and at -0.56 eV against the free molecule in rev-vdW-DF2. So no clear barrier over the gas was seen, but the potential may hide one further in. In rev-vdW-DF2 it takes 0.6 eV/Å to hold it there, so it's on a steep slope, and the top lies elsewhere.", "rates": {"about": "By transition-state theory, at kT/h over the highest in free energy of the top and the two sides, with no tunnelling, diffusion or count of equivalent paths. Where two fragments meet, a constant is per site, and is to be multiplied by both coverages. The adsorbate's atoms vibrate harmonically on a rigid slab, with imaginary modes and those under 50 cm⁻¹ raised to that, which understates the entropy of what is loosely bound. They leave out the layer's own vibrations and the entropy of its arrangements. The products apart have no energy here, so no rise to them is counted.", "°C": [200, 300, 400], "forward": {"rev-vdW-DF2_zero_point_change_to_the_top_eV": -0.01, "rev-vdW-DF2_prefactor_over_the_top_at_300_°C_per_s": "2.9e+12", "log10_rate_constant_per_s": {"rev-vdW-DF2": [11.3, 11.5, 11.7], "r²SCAN+rVV10": [11.8, 11.9, 12.0], "optB88-vdW": [11.2, 11.5, 11.6], "RPBE": [11.0, 11.2, 11.4], "range": [0.8, 0.7, 0.6], "range_without_RPBE": [0.6, 0.4, 0.4]}}, "from_the_gas": {"about": "Of an ideal gas that is trapped at every collision, and then either leaves or takes this step, on 15 sites a nm². It assumes a free way to where the path begins, which may be a ready hole in the layer, so the real chance may be orders of magnitude lower.", "collisions_per_site_and_s_at_10_Pa": [5500.0, 5000.0, 4600.0], "log10_chance_per_collision_if_the_way_in_is_free": {"rev-vdW-DF2": [0.0, 0.0, 0.0], "r²SCAN+rVV10": [0.0, 0.0, 0.0], "optB88-vdW": [0.0, 0.0, 0.0], "RPBE": [-0.6, -1.2, -1.8], "range": [0.6, 1.2, 1.8], "range_without_RPBE": [0.0, 0.0, 0.0]}}}, "in_rev-vdW-DF2": {"apart": {"TiCpCl3*": "Ti to 2 Al; Cl to 1 Al (×3)"}, "along_the_path": {"before": {"eV_against_the_top_on_the_structures_mesh": -0.06, "parting_Ti1–Cl14_Å": 2.69, "bonded": "Ti to 1 Al; Cl to 1 Al (×3)"}, "top": {"eV_against_the_top_on_the_structures_mesh": 0.0, "parting_Ti1–Cl14_Å": 3.42, "bonded": "Ti to 2 Al; Cl to 1 Al (×3)"}, "after": {"eV_against_the_top_on_the_structures_mesh": -0.08, "parting_Ti1–Cl14_Å": 4.54, "bonded": "Ti to 2 Al; Cl to 1 Al (×2); Cl to 2 Al"}}, "at_the_top": {"bonds_to_the_slab_Å": {"Ti1–Al(s)": [2.73, 3.29], "Cl12–Al(s)": [2.3], "Cl13–Al(s)": [2.28], "Cl14–Al(s)": [2.21]}, "own_bonds_Å": {"Ti1–C2": 2.35, "Ti1–C4": 2.37, "C2–C4": 1.41, "Ti1–C6": 2.39, "C4–C6": 1.42, "Ti1–C8": 2.38, "C6–C8": 1.42, "Ti1–C10": 2.34, "C2–C10": 1.42, "C8–C10": 1.43, "Ti1–Cl12": 2.5, "Ti1–Cl13": 2.5}, "bader_charge_e": -1.5, "bader_charges_e": {"Ti1": 1.35, "C2": -0.12, "C4": -0.14, "C6": -0.12, "C8": -0.17, "C10": -0.16, "Cl12": -0.81, "Cl13": -0.8, "Cl14": -0.83}, "work_function_eV": {"the_layer_alone": 3.94, "with_it": 4.05}, "moment_of_the_cell_μB": 1.11, "wavenumbers_cm-1": "35i 44 49 57 63 77 118 127 143 154 206 211 236 256 271 296 312 351 586 589 788 794 804 827 829 885 898 999 1012 1053 1057 1123 1249 1358 1364 1418 1431 3111 3126 3136 3152 3158", "to_the_nearest_spectators_Å": ["H9–H(l) 2.72", "H9–H(l) 3.05", "Cl12–H(l) 3.08"], "structure_Å": "Ti1 0.00 0.00 2.35; C2 0.03 1.21 4.37; H3 0.98 1.39 4.86; C4 -0.82 0.10 4.58; H5 -0.63 -0.73 5.26; C6 -1.94 0.25 3.73; H7 -2.77 -0.45 3.64; C8 -1.79 1.44 2.98; H9 -2.53 1.87 2.31; C10 -0.55 2.03 3.37; H11 -0.13 2.95 2.97; Cl12 2.34 0.87 2.45; Cl13 -1.02 -2.29 2.39; Cl14 2.38 -2.45 2.46; Al(s) 2.37 0.63 0.16; Al(s) -1.31 0.68 0.05; Al(s) -1.36 -2.22 0.13; Al(s) 2.45 -2.26 0.26; H(l) -3.15 0.59 0.00; H(l) -3.82 3.31 -0.05; H(l) 4.20 0.56 0.01"}}, "notes": ["TiCpCl3* is bound differently on the clean face (Cl to 1 Al (×2)), so the two faces' values are of unlike states.", "The clean face's top is no saddle.", "The two faces' tops are bound in unlike ways, so their difference includes a change of path."], "doubts": ["Some of these results are doubtful; see the notes after them."], "notes_on_the_results": {"doubts": ["TiCpCl3* has a moment, but r²SCAN+rVV10 would make the whole slab a magnet. So that method ran without spin, and its energy includes rev-vdW-DF2's change with spin, of -0.14 eV.", "TiCpCl3* on the clean face has a moment, but r²SCAN+rVV10 would make the whole slab a magnet. So that method ran without spin, and its energy includes rev-vdW-DF2's change with spin, of -0.10 eV.", "TiCpCl3* on the clean face has a moment in RPBE that differs from rev-vdW-DF2's by over 2 μB, so that energy may include the slab's own magnetism.", "The top has a moment, but r²SCAN+rVV10 would make the whole slab a magnet. So that method ran without spin, and its energy includes rev-vdW-DF2's change with spin, of -0.03 eV.", "The clean face's top has a moment, but r²SCAN+rVV10 would make the whole slab a magnet. So that method ran without spin, and its energy includes rev-vdW-DF2's change with spin, of -0.16 eV.", "The clean face's top has a moment in RPBE that differs from rev-vdW-DF2's by over 2 μB, so that energy may include the slab's own magnetism."]}, "run_times": ["a search for a fragment's layers with the learned potential PET-MAD (116 atoms): 2,488 s on 16 vCPUs (AMD EPYC).", "anneals by molecular dynamics, and relaxations with a learned potential, and not DFT (93 atoms): 123 s on one shared H100.", "relaxations with a learned potential, and not DFT (93 atoms): 2 s on one shared H100.", "rev-vdW-DF2 relaxation of a slab in our DFT code, 5 runs (93 atoms): 44 to 91 s each on 16 vCPUs (AMD EPYC).", "rev-vdW-DF2 single point on a slab in our DFT code, with a search for lower electronic states, 4 runs (93 to 107 atoms): 56 to 358 s each on 16 vCPUs (AMD EPYC, Intel Xeon).", "a search for a fragment's poses with the learned potential PET-MAD (98 atoms): 738 s on 16 vCPUs (AMD EPYC).", "a search for a step's saddles with the learned potential PET-MAD, 2 runs (98 to 107 atoms): 1,735 to 2,487 s each on 16 vCPUs (AMD EPYC, Intel Xeon).", "a search for a fragment's poses among spectators with the learned potential PET-MAD (107 atoms): 585 s on 16 vCPUs (AMD EPYC).", "rev-vdW-DF2 search for a saddle and its ends in our DFT code, with the learned potential PET-MAD choosing the steps (107 atoms): 1,644 s on 16 vCPUs (AMD EPYC).", "r²SCAN+rVV10 single point on a slab in our DFT code, with a search for lower electronic states, 2 runs (93 to 107 atoms): 114 to 275 s each on 16 vCPUs (AMD EPYC, Intel Xeon).", "optB88-vdW single point on a slab in our DFT code, with a search for lower electronic states (93 atoms): 100 s on 16 vCPUs (Intel Xeon).", "RPBE single point on a slab in our DFT code, with a search for lower electronic states (93 atoms): 51 s on 16 vCPUs (Intel Xeon).", "rev-vdW-DF2 single point on a slab in our DFT code, with a search for lower electronic states (107 atoms): 325 s on 32 vCPUs (Intel Xeon).", "optB88-vdW single point on a slab in our DFT code, with a search for lower electronic states (107 atoms): 385 s on 32 vCPUs (Intel Xeon).", "RPBE single point on a slab in our DFT code, with a search for lower electronic states (107 atoms): 145 s on 32 vCPUs (AMD EPYC).", "rev-vdW-DF2 force constants of an adsorbate by finite differences in our DFT code, 3 runs (107 atoms): 1,205 to 3,158 s each on 16 vCPUs (Intel Xeon)."]}